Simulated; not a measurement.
{"formula": "ZrIr3B2", "space_group": "P6/mmm", "property": "relaxed structure and formation energy", "method": {"name": "r²SCAN", "program": "our DFT code", "known_error": "On alloys and other crystals with few anions or none in our tests, it missed measured formation enthalpies by 0.05 eV per atom and volumes by 1.5% on average. Its competing phases and elements may have used any of our builds. Put on one zero, their energies agreed within 0.13 meV per atom in nine of ten, but about one magnetic run in fifty ended in another state."}, "notes": ["A learned potential took the relaxation's first steps, and DFT finished it. No distortion of lower symmetry was looked for, except any that an order of spins or orbitals brings, so the crystal may be unstable against one.", "The values with spin–orbit coupling rest on a further run, with no atom moved. All the others leave it out. In our tests on six compounds, our DFT code and VASP differed by 0.01 eV per atom on average in the coupling's effect on the formation energy.", "The hull is built from a list of measured and predicted phases of these elements, in the same method. Most of those were relaxed by a learned potential and then loosely by DFT, which in a few left the potential's cell as it was.", "In our tests the cohesive energies of 22 transition metals missed by 0.4 eV per atom on average, and a compound carries its elements' errors in proportion.", "The states at the Fermi level are averaged over about 0.1 eV.", "The formation energy is relative to ω-Zr (lower in r²SCAN than its usual form), fcc Ir and α-rhombohedral B."], "structure": {"cell": {"a": 5.425, "c": 3.041}, "sites": [["Zr", "1a", 0, 0, 0], ["Ir", "3g", 0.5, 0, 0.5], ["B", "2c", "1/3", "2/3", 0]], "relaxed_in": "r²SCAN", "before_relaxation": {"source": "a calculated one from the Alexandria database", "space_group": "P6/mmm", "cell": {"a": 5.465, "c": 3.061}, "sites": [["Zr", "1a", 0, 0, 0], ["Ir", "3g", 0.5, 0, 0.5], ["B", "2c", "1/3", "2/3", 0]]}}, "values": {"formation_energy_eV_per_atom": -0.646, "energy_above_hull_meV_per_atom": 63, "cohesive_energy_eV_per_atom": 7.22, "band_gap_eV": 0.0, "states_at_fermi_level_per_eV_per_atom": 0.35, "unenhanced_sommerfeld_coefficient_mJ_per_K2_per_mol_of_atoms": 0.83, "density_g_per_cm3": 14.78, "volume_Å3_per_atom": 12.91, "magnetic_order": "none", "formation_energy_with_spin_orbit_eV_per_atom": -0.625, "band_gap_with_spin_orbit_eV": 0.0, "states_at_fermi_level_with_spin_orbit_per_eV_per_atom": 0.39, "dimensions_of_bonding": 3, "is_polar": false, "nearest_neighbours_Å": {"Ir–B": 2.18, "Zr–Zr": 3.04}, "neighbours": {"Zr": "2 Zr at 3.04 Å, 12 Ir at 3.11 Å and 6 B at 3.13 Å", "Ir": "4 B at 2.18 Å, 6 Ir (4 at 2.71 and 2 at 3.04 Å) and 4 Zr at 3.11 Å", "B": "6 Ir at 2.18 Å and 3 Zr at 3.13 Å"}, "lowest_mixture_of_other_formulas": [{"formula": "Zr4Ir12B15", "space_group": "P-1", "share_of_atoms": 0.596, "formation_energy_eV_per_atom": -0.588, "structure_is_from": "the Materials Project"}, {"formula": "Zr2Ir6B", "space_group": "Fm-3m", "share_of_atoms": 0.404, "formation_energy_eV_per_atom": -0.887, "structure_is_from": "the Materials Project"}], "energy_above_that_mixture_meV_per_atom": 63}, "notes_on_the_results": {"notes": ["Another structure of this formula, one built by analogy in space group R-3m, lies 19 meV per atom below the crystal. That structure has a formation energy of −0.665 eV per atom and 12.7 Å³ per atom, and is listed with 18 atoms in its primitive cell. On its own mesh of k-points, that structure's gap is zero in r²SCAN.", "The relaxed crystal is itself among the listed phases, one built by analogy.", "No lower state came from starting with parallel or opposed spins. The relaxation ended with a net 0.06 μB in its cell of 6 atoms, which counts as only a trace, so the final run had no spin."]}, "run_times": {"relaxation_and_ground_state": ["The learned potential PET-MAD, first guess at the structure, which DFT may not use (6 atoms): 14 s on 4 vCPUs (Intel Xeon).", "Our DFT code, r²SCAN single point, 8 runs: from 6 s (6 atoms, 588 k-points, light settings) to 16 s (12 atoms, 294 k-points, spin-polarised, light settings) on 4 vCPUs (AMD EPYC), summing to 76 s.", "Our DFT code, r²SCAN single point, 2 runs (12 atoms, 288 k-points, spin-polarised, light settings): 8 to 15 s each on 16 vCPUs (AMD EPYC).", "Our DFT code, r²SCAN relaxation, 3 runs (6 atoms): from 15 s (1,296 k-points, 6 steps) to 37 s (588 k-points, spin-polarised, 8 steps) on 4 vCPUs (AMD EPYC), summing to 89 s.", "Our DFT code, r²SCAN single point with band energies (6 atoms, 832 k-points, bands at 228 k-points): 11 s on 4 vCPUs (AMD EPYC).", "Our DFT code, r²SCAN single point with density of states (6 atoms, 270 k-points, 2,160-point k-mesh for the density of states): 11 s on 4 vCPUs (AMD EPYC).", "Our DFT code, r²SCAN+SOC single point with density of states (6 atoms, 270 k-points, 2,160-point k-mesh for the density of states): 11 s on 16 vCPUs (AMD EPYC).", "Together these used 22 vCPU-minutes."]}}